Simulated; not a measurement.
{"formula": "Rb2LiPuF6", "space_group": "Fm-3m", "property": "electric field gradients and quadrupole couplings", "method": {"name": "r²SCAN+U (U = 1 eV on Pu)", "program": "dft", "known_error": "In our tests on 74 crystals, none a known magnet or with a U, 83 quadrupole couplings lay typically 10% from the measured ones, but small ones can be far off, and in four salts with nearly degenerate d orbitals Fe's Mössbauer splittings were mostly 1.6 to 3 times too large."}, "notes": ["The gradients are for atoms at rest. Vzz is the tensor's principal value of largest size. A coupling is the size of eQVzz/h, for the isotope's tabulated quadrupole moment Q (Stone, IAEA, INDC(NDS)-0833, 2021).", "Spin–orbit coupling is left out, which can move the gradients at and beside Pu. In our tests it moved some heavy elements' by next to nothing, and Bi's in Bi₂Se₃ by over half.", "The remaining notes are on the crystal's structure and ground state.", "With spin–orbit coupling a gap in r²SCAN+U is usually too narrow, so it needn't be nearer the real one than the gap without.", "r²SCAN+U can choose the wrong magnetic order, or give one to a crystal that really has none."], "caution": "The crystal's structure or ground state is in some doubt; see the notes after the results.", "values": {"sites": {"Rb": {"Vzz_1e21_V_per_m2": 0.086, "asymmetry": 0.0, "isotope": "87Rb", "quadrupole_coupling_size_MHz": 0.278, "highest_NQR_line_MHz": 0.139}, "Li": {"Vzz_1e21_V_per_m2": -0.024, "asymmetry": 0.0, "isotope": "7Li", "quadrupole_coupling_size_MHz": 0.024, "highest_NQR_line_MHz": 0.012}, "Pu": {"Vzz_1e21_V_per_m2": null}, "F": {"Vzz_1e21_V_per_m2": 1.73, "asymmetry": 0.07, "Vzz_axis": "along ⟨100⟩ (along its bonds to Li and Pu)"}}}, "structure": {"cell": {"a": 8.7}, "sites": [["Rb", "8c", 0.25, 0.25, 0.25], ["Li", "4a", 0, 0, 0], ["Pu", "4b", 0.5, 0.5, 0.5], ["F", "24e", 0.2385, 0, 0]], "relaxed_in": "r²SCAN+U (U = 1 eV on Pu)", "starting_structure": "a calculated one from the Alexandria database"}, "ground_state": {"method": "r²SCAN+U", "program": "dft", "energy_above_hull_meV_per_atom": 68, "magnetic_order": "ferromagnetic", "kind_of_order_is_decided_in_this_method": false}, "notes_on_the_results": {"notes": ["In 10²¹ V/m², Vzz comes out as +3.93 (asymmetry 0.00) at Pu. That isn't given as a value, since the f shell may be partly filled, and this calculation can't be relied on for which of its orbitals are filled.", "Among the atoms of F, Vzz lies along 3 different directions.", "By Löwdin's projections, F's p orbital along the axis of Vzz holds 1.87 electrons, and the two across it 1.90 each on average. These counts move charge from anions to cations, so they compare only between sites with like neighbours, and to about 0.03 electron. In our tests an imbalance of under 0.2 electron followed the gradient poorly.", "The gradients are those of the magnetic state, whose order, uneven filling of the orbitals or slight distortion can give a site a gradient or an asymmetry that the structure's symmetry forbids. Where it makes a site's atoms differ, the largest is given. Vzz runs from +0.59 to +1.73 at F. An NQR line leaves out the hyperfine field of that order, which would split it.", "The remaining notes are on the crystal's structure and ground state.", "The ground state's moments on plutonium are the spins alone, without the orbital moments that spin–orbit coupling brings. The real moments on plutonium, and their order, may be quite different, or they may vanish.", "The magnetic order is undecided, since the lowest states are too close to rank with confidence.", "An order of the f orbitals strains the crystal by up to 0.4% and shifts atoms by up to 0.02 Å, which is averaged out in the structure that is given.", "The electrons with a U may settle in several states, and this is the lowest that a search found in this cell."]}, "run_times": {"this_property": ["r²SCAN+U single point with electric field gradients (10 atoms, 6×6×6 k-mesh, spin-polarised): 45 s on 4 vCPUs (Intel Xeon).", "r²SCAN+U single point (10 atoms, 6×6×6 k-mesh, spin-polarised): 43 s on 4 vCPUs (Intel Xeon).", "Together these used 5.9 vCPU-minutes."]}}